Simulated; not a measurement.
{"formula": "Rb3LaO3", "space_group": "Imma", "property": "relaxed structure and formation energy", "method": {"name": "r²SCAN", "program": "dft", "known_error": "On oxides and halides in our tests, it missed measured formation enthalpies by 0.07 eV per atom and volumes by 1% on average. Its competing phases and elements may have used any of our builds. Put on one zero, their energies agreed within 0.13 meV per atom in nine of ten, but about one magnetic run in fifty ended in another state."}, "notes": ["A learned potential took the relaxation's first steps, and DFT finished it. No distortion of lower symmetry was looked for, except any that an order of spins or orbitals brings, so the crystal may be unstable against one.", "The hull is built from a list of measured and predicted phases of these elements, in the same method. Most of those were relaxed by a learned potential and then loosely by DFT, which in a few left the potential's cell as it was.", "A label such as Rb1 counts that element's sites, in the structure's order.", "The formation energy is relative to bcc Rb, double hcp La and O₂ molecules.", "The gap in r²SCAN is typically 20 to 30% too narrow, by our tests."], "values": {"formation_energy_eV_per_atom": -2.041, "energy_above_hull_meV_per_atom": 29, "cohesive_energy_eV_per_atom": 4.14, "band_gap_eV": 1.62, "gap_is_direct": true, "least_direct_gap_eV": 1.62, "density_g_per_cm3": 4.38, "volume_Å3_per_atom": 24.02, "magnetic_order": "none", "dimensions_of_bonding": 3, "is_polar": false, "nearest_neighbours_Å": {"La–O": 2.26, "Rb–O": 2.72}, "neighbours": {"Rb1": "5 O (1 at 2.84 and 4 at 3.01 Å) [distorted RbO₅ square pyramid]", "Rb2": "4 O (2 at 2.72 and 2 at 2.95 Å) [RbO₄, with angles of 79, 94, 101 and 179°]", "La": "5 O (1 at 2.26 and 4 at 2.44 Å) [LaO₅ square pyramid]", "O1": "1 La at 2.26 Å and 5 Rb (4 at 2.72 and 1 at 2.84 Å)", "O2": "2 La at 2.44 Å (100° apart) and 4 Rb (2 at 2.95 and 2 at 3.01 Å)"}, "shortest_distances_of_other_pairs_Å": {"Rb–Rb": 3.58, "Rb–La": 3.7, "La–La": 3.74}, "lowest_mixture_of_other_formulas": [{"formula": "RbLaO2", "space_group": "R-3m", "share_of_atoms": 0.571, "formation_energy_eV_per_atom": -2.827, "structure_is_from": "the Materials Project"}, {"formula": "Rb2O", "space_group": "Fm-3m", "share_of_atoms": 0.429, "formation_energy_eV_per_atom": -1.059, "structure_is_from": "the Materials Project"}], "energy_above_that_mixture_meV_per_atom": 29}, "structure": {"cell": {"a": 7.31, "b": 7.872, "c": 11.687}, "sites": [["Rb", "4e", 0, 0.25, 0.2216], ["Rb", "8f", 0.2549, 0, 0], ["La", "4e", 0, 0.25, 0.7845], ["O", "4e", 0, 0.25, 0.9783], ["O", "8g", 0.25, 0.551, 0.25]], "relaxed_in": "r²SCAN", "before_relaxation": {"source": "a calculated one from the Alexandria database", "space_group": "Imma", "cell": {"a": 7.356, "b": 7.956, "c": 11.869}, "sites": [["Rb", "4e", 0, 0.25, 0.2209], ["Rb", "8f", 0.2535, 0, 0], ["La", "4e", 0, 0.25, 0.7846], ["O", "4e", 0, 0.25, 0.9767], ["O", "8g", 0.25, 0.5535, 0.25]]}}, "notes_on_the_results": {"notes": ["Through its 5 O, La shares edges with 2 La. That count leaves out Rb.", "Another structure of this formula, one built by analogy with a form of Rb₃DyO₃, in space group P2_1/c, lies 26 meV per atom above the crystal.", "The relaxed crystal is itself among the listed phases, one from Alexandria.", "No moments survive from a start with parallel spins.", "The band gap is direct, at Γ."]}, "run_times": {"relaxation_and_ground_state": ["The learned potential PET-MAD, first guess at the structure, which DFT may not use (14 atoms): 16 s on 4 vCPUs (AMD EPYC).", "r²SCAN single point, 2 runs (14 atoms): 11 s (32 k-points, spin-polarised) and 13 s (5×5×5 k-mesh) on 4 vCPUs (Intel Xeon).", "r²SCAN relaxation (14 atoms, 32 k-points, 6 steps): 12 s on 4 vCPUs (Intel Xeon).", "r²SCAN single point with band energies (14 atoms, 32 k-points, bands at 57 k-points): 19 s on 16 vCPUs (Intel Xeon).", "r²SCAN single point with band energies (14 atoms, 32 k-points, bands at 8 k-points): 7 s on 4 vCPUs (Intel Xeon).", "Together these used 9.0 vCPU-minutes."]}}